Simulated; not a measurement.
{"film": "amorphous In–Ga oxide (In:Ga = 1:2)", "defect": "two H in an oxygen vacancy", "method": "Plane-wave PAW DFT in VASP 6.6.1, with the potentials In_d, Ga_d_GW, Zn, O and H, at 450 eV, in a periodic amorphous cell of about 72 metal atoms, made self-consistent at the one k-point (¼, ¼, ¼). Each run begins with a rough one in PBEsol, which in a charged cell gives a BRMIX warning, as it starts from neutral atoms. Every run is a single point at a structure that r²SCAN relaxed in our DFT code, in a cell that a learned potential had quenched. A defect's structure is a minimum from a search about one site. It needn't be the lowest there, nor its charge the stable one. The cell has one defect for about 100 O, and a uniform background cancels any charge. Its O are matched to the perfect film's by the least movement, which also names any vacant site, and a distance from the defect is from the nearest of that site and its H. r²SCAN and LAK are meta-GGAs, and HSE06 is a screened hybrid. A shift is a core electron's binding energy, as XPS sees it, less its element's mean in the perfect cell. An initial-state shift has no hole, and is that of the depth of r²SCAN's 1s level, for the metals too. A shift with the hole comes from the cost in total energy of taking an electron from one atom's O 1s, In 3d, Ga 2p or Zn 2p shell and out of the cell, while the valence electrons relax, without spin, and the atoms and the other core electrons are held. That cost less the 1s level's depth is set against its mean over eight O, or two atoms of that metal, drawn at random from the perfect cell, and the difference is added to the initial-state shift. A defect's cell is aligned with the perfect one on the levels of the half of the atoms that lie furthest from the defect. The atoms described are any hydroxyl's O, the nearest metal to any H on metal and, where electrons are trapped, the nearby metal or pair of metals whose spheres gain most s electrons in r²SCAN. Beside an H, those must also match the metals that hold the electrons in our DFT code. If that leaves no O or no metal, the most changed one is added, which is that within 4 Å whose 1s level the defect moves most, up or down. In, Ga and Zn count as bonded to O within 2.65, 2.35 and 2.5 Å, and to H within 2.45, 2.2 and 2.25, and H to O within 1.3.", "film's_making": "The film is modelled by 8 cubic, periodic and stoichiometric cells of 180 atoms, with no surface and no hydrogen of their own. A learned potential cooled each from a melt, at 10 K/ps from 1,900 to 700 K, at no pressure. r²SCAN relaxed the cells to zero pressure, though a cube keeps a shear stress of about 1 GPa, and aged them: it put a vacancy (neutral, and +2) or a proton at each O, or a hydride beside each metal atom, relaxed, undid that and relaxed again, and kept any form that was over 0.04 eV lower with no O–O or metal–metal bond. A wider search can still find lower ones. A sputtered or ALD film isn't made so, and its structure may differ.", "known_errors": "An initial-state shift can have the wrong sign beside a defect: in our first 450 or so defects, r²SCAN's hole added 0.4 to 1.0 eV at a hydroxyl, and took 0.3 to 1.0 eV from a metal with trapped electrons, 0.2 ± 0.1 from a hydride's metal and 0.1 ± 0.2 from an O beside a vacancy. Beside a charged defect that was alone, with no free carriers, the shifts would be roughly 0.2 eV higher for each positive charge and lower for each negative one, which can be 100% of them, and that isn't added. The few drawn atoms leave the zero of the shifts with a hole unsure by about 0.04 eV, or 8% of a shift of 0.5 eV. In five defects' cells, a cutoff of 600 eV or four k-points moved r²SCAN's shifts by at most 0.01 eV, or 2% of their mean size. Between gases, such shifts were within about 5% of those of PySCF with all electrons, though each metal had only two or three gases. No larger cell was tried, and no second code has repeated a film.", "lab_check": "Against hydroxyls' measured O 1s shifts in eight crystalline hydroxides and oxyhydroxides, r²SCAN's were 14% (0.16 eV) off on average, mostly too small, which passes our bar of 25%. LAK's and HSE06's were 12% off. In amorphous InGaZnO₄, ZnGa₂O₄ and ZnAl₂O₄, seven separations of O 1s from a metal's line, less the same in that metal's own oxide, were 92% (0.23 eV) off in r²SCAN, which misses that bar, though the sources themselves scatter by 0.1 to 0.3 eV. The shifts of metal–metal bonds in GaSe and InSe had the right sign and were 33% too small, but are too few for a test. No shift at a vacancy or a hydride was checked.", "series": "XPS shifts: pairs of H in oxygen vacancies in amorphous In–Ga oxide (In:Ga = 1:2)", "cell": {"name": "cell 4, site 120", "atoms_with_no_defect": "In24 Ga48 O108", "side_Å": 13.1, "film's_density_g/cm³": 5.82}, "charge": "0", "hydrogen_is": "two H on metals", "metals_about_the_vacant_site_in_the_perfect_film": "Ga3", "atoms_within_4_Å_of_the_defect_or_described_below,_by_their_numbers_in_this_cell,_xyz_in_Å": "the vacant site: -0.16 -0.20 -0.34; H 179: 0.00 0.00 0.00; H 180: -1.85 -0.66 -1.43; Ga 32: -0.21 0.93 1.22; Ga 51: -1.78 -2.17 -1.96; Ga 63: -2.92 0.72 -2.03; O 103: -3.68 0.15 -0.32; Ga 48: 0.71 -2.29 -0.05; O 92: -0.87 -1.13 -3.62; O 165: 2.11 -1.13 -0.65; O 148: -2.80 -2.91 -0.49; Ga 57: 2.30 0.62 -1.10; O 152: -1.38 1.59 -2.74; O 86: 0.94 -0.89 2.35; O 168: -1.24 2.43 0.35; O 139: -3.59 -0.08 -3.54; O 151: -0.04 -2.82 -1.66; O 77: -1.93 0.67 2.01; O 142: 2.09 2.04 -0.01; O 124: 1.26 1.30 -2.48; O 162: -0.67 -2.76 1.13; Ga 37: -0.05 0.52 -3.54; O 130: 0.71 1.90 2.47; Ga 39: -2.98 1.61 0.61; O 85: -2.80 -3.35 -3.03; Ga 41: -2.32 -0.64 -4.81; O 173: -3.35 2.44 -1.23; O 84: -5.26 -1.68 -1.85; Ga 49: -0.14 -2.28 2.84; Ga 38: -5.46 -0.30 -0.65; In 16: -4.43 -3.52 -1.62; Ga 71: -2.48 -3.61 1.15; O 175: 2.18 -3.30 0.53", "about_this_form": ["The film doesn't go back once this defect is undone, so its changes include a lasting rearrangement."], "atoms": [{"line": "O 1s of atom 92", "is": "the most changed O within 4 Å", "neighbours_(and_how_many_O_each_metal_has)": "Ga at 1.84 Å (5 O), Ga at 1.94 Å (5 O), Ga at 2.16 Å (4 O)", "from_the_defect_Å": 2.45, "in_the_perfect_film": "Ga at 1.85 Å (4 O), Ga at 1.89 Å (4 O), Ga at 1.96 Å (5 O)", "moved_from_there_Å": 0.76, "initial-state_shift_in_r²SCAN_eV": -0.36, "of_which_the_change_from_the_perfect_film_eV": -0.68, "shift_with_the_hole_eV": {"r²SCAN": -0.37, "LAK": -0.39, "HSE06": -0.41}}, {"line": "Ga 2p of atom 32", "is": "the nearest metal to an H on metal", "neighbours": "O at 1.83, 1.91 and 2.02 Å; H at 1.55 Å; nearest metal Ga at 2.92 Å", "from_the_defect_Å": 1.55, "in_the_perfect_film": "O at 1.82, 1.87, 1.92 and 1.99 Å; nearest metal Ga at 2.87 Å", "moved_from_there_Å": 0.14, "initial-state_shift_in_r²SCAN_eV": -0.06, "of_which_the_change_from_the_perfect_film_eV": -0.26, "shift_with_the_hole_eV": {"r²SCAN": -0.24, "LAK": -0.21, "HSE06": -0.26}}, {"line": "Ga 2p of atom 51", "is": "the nearest metal to an H on metal", "neighbours": "O at 1.88, 1.89, 1.93 and 2.16 Å; H at 1.61 Å; nearest metal In at 2.99 Å", "from_the_defect_Å": 1.61, "in_the_perfect_film": "O at 1.84, 1.85, 1.87 and 1.89 Å; nearest metal In at 2.96 Å", "moved_from_there_Å": 0.34, "initial-state_shift_in_r²SCAN_eV": -0.13, "of_which_the_change_from_the_perfect_film_eV": -0.23, "shift_with_the_hole_eV": {"r²SCAN": -0.35, "LAK": -0.32, "HSE06": -0.36}}], "other_atoms_within_4_Å": {"columns": "the atom (and its neighbours), its distance from the defect in Å, its initial-state shift in r²SCAN, and the change in that from the perfect film, in eV", "rows": ["Ga 63 (4 O and 1 H, was 4 O) 1.84 0.04 -0.11", "O 103 (Ga3) 2.28 -0.34 -0.38", "Ga 48 (4 O, was 6 O) 2.28 0.45 0.38", "O 165 (Ga3, was InGa3) 2.48 0.12 0.46", "O 148 (InGa2) 2.61 -0.82 -0.53", "Ga 57 (4 O) 2.62 -0.25 0.07", "O 152 (InGa2) 2.65 -0.20 -0.35", "O 86 (Ga2, was Ga3) 2.69 -0.24 -0.12", "O 168 (In2Ga2) 2.75 0.02 -0.22", "O 139 (Ga3) 2.79 -0.18 -0.13", "O 151 (Ga3) 2.83 0.34 0.13", "O 77 (Ga3) 2.86 0.01 -0.09", "O 142 (In2Ga) 2.92 -0.29 -0.28", "O 124 (InGa2) 2.97 -0.13 -0.50", "O 162 (Ga3) 3.00 0.09 0.36", "Ga 37 (5 O, was 4 O) 3.01 -0.01 -0.15", "O 130 (InGa2) 3.19 -0.34 -0.02", "Ga 39 (5 O) 3.25 -0.08 -0.18", "O 85 (InGa2) 3.28 -0.47 -0.14", "Ga 41 (5 O) 3.42 -0.02 -0.12", "O 173 (In2Ga2) 3.45 -0.26 -0.06", "O 84 (InGa2) 3.58 -1.00 -0.14", "Ga 49 (4 O) 3.64 -0.28 -0.03", "Ga 38 (4 O) 3.70 -0.44 -0.17", "In 16 (6 O) 3.86 -0.75 -0.17", "Ga 71 (5 O) 3.96 -0.01 -0.04", "O 175 (Ga3) 3.98 0.30 0.45"]}, "initial-state_shifts_in_r²SCAN_of_the_cell's_107_O": {"mean_change_from_the_perfect_film_of_the_18_within_4_Å_eV": -0.13, "greatest_eV": {"here": 1.06, "at_the_same_sites_in_the_perfect_film": 0.87}, "number_over_+0.8_eV": {"here": 1, "at_the_same_sites_in_the_perfect_film": 2}}, "mean_seconds_for_one_hole_on_16_vCPUs,_with_the_last_two_starting_from_r²SCAN's_orbitals": {"the start in PBEsol": 301, "r²SCAN": 476, "LAK": 599, "HSE06": 3249}, "run_times": ["r²SCAN ground state, with core levels and field gradients, in VASP, 2 runs (180 to 181 atoms): 738 to 842 s each on 16 vCPUs (AMD EPYC).", "single points with a core hole in r²SCAN, then LAK, then HSE06, in VASP, 3 runs (181 atoms): 4,205 to 5,006 s each on 16 vCPUs (Intel Xeon).", "LAK ground state, with core levels and field gradients, in VASP (181 atoms): 921 s on 16 vCPUs (Intel Xeon).", "HSE06 ground state, with core levels and field gradients, in VASP (181 atoms): 3,909 s on 16 vCPUs (Intel Xeon)."]}